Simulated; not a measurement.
{"formula": "Cs2ZnFe(CN)6", "space_group": "Fm-3m", "property": "band gap", "method": {"name": "HSE06, without phonons or spin–orbit coupling, but for the values that name the coupling", "program": "dft", "known_error": "In our tests on eight compounds of Cr, Fe, Co or Ni without moments, HSE06's gap was always wider than the measured one, by 0.5 to 2.3 eV, about as much as it lay above plain r²SCAN's."}, "notes": ["If this gap lies between the filled and the empty d levels of Fe, HSE06 may overstate it, since in pyrite it sets such levels over 1 eV farther apart than GW does (Zhang and Jiang, 2021, Front. Chem. 9, 747972)."], "structure": {"cell": {"a": 10.349}, "sites": [["Cs", "8c", 0.25, 0.25, 0.25], ["Zn", "4a", 0, 0, 0], ["Fe", "4b", 0.5, 0.5, 0.5], ["C", "24e", 0.3185, 0, 0], ["N", "24e", 0.2056, 0, 0]], "relaxed_in": "r²SCAN", "starting_structure": "a calculated one from the Materials Project"}, "values": {"band_gap_eV": 5.95, "gap_type": "indirect", "valence_top_at": "X", "conduction_bottom_at": "Γ", "least_direct_gap_eV": 6.16, "least_direct_gap_at": "X", "band_gap_with_spin_orbit_eV": 5.92}, "ground_state": {"method": "r²SCAN", "program": "dft", "energy_above_hull_meV_per_atom": 11, "band_gap_eV": 4.63, "magnetic_order": "none"}, "notes_on_the_results": {"notes": ["The gap with spin–orbit coupling is HSE06's, less the 0.03 eV that the coupling takes from the gap in r²SCAN on this structure."]}, "run_times": {"this_property": ["HSE06 single point with band energies (16 atoms, 3×3×3 k-mesh, bands at 3 k-points): 7 s on 16 vCPUs (AMD EPYC).", "r²SCAN+SOC single point with band energies (16 atoms, 4×4×4 k-mesh, with a search for the band edges over many further k-points): 8 s on 16 vCPUs (Intel Xeon).", "Together these used 4.0 vCPU-minutes.", "Of these, the runs added for a study of the band edges with spin–orbit coupling (methods run: r²SCAN+SOC) used 2.1 vCPU-minutes.", "A calculation may also rest on runs that weren't added for it."]}}